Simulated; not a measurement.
{"series": "On bare Cr₂O₃(01-12), one Cr atom takes one CH₃COO after another", "what_changes": "their number", "about": "These values are gathered from the members' own records, and the series may have further members that aren't given here. A pair of members is compared in the methods that have both. The methods disagree on it if two put it in opposite orders, each by more than any stated margin, and it's otherwise too close to tell if one is within that margin. Signs are counted likewise. A percentage is null where the mean size is within the margin. Agreement between methods doesn't show that they're right.", "quantities": [{"quantity": "the energy to take up the last ligand from its acid, in eV", "methods_and_checks": ["A model of a step in thermal atomic layer etching. Materials and reagents are varied systematically, so this pair needn't be a known or workable etch. Each value is the energy of its equation's right side less the left, so a large positive one is a very unfavourable step. What isn't in square brackets is a gas. Each gas is the one written molecule, though some would condense or form dimers, as those of Al and Ga do strongly. Plane-wave PAW DFT, with no zero-point terms. Learned potentials proposed the structures, r²SCAN+rVV10 converged them, and any other method is a single point on those. RPBE has no dispersion term, so can put a state that dispersion binds, as it does a large adsorbed molecule, far too high. This sort missed our check against whether acetylacetone etches oxide powders continuously, a little or not at all, which tests only an order. Over 9 cases, the energy of an atom's whole removal from one flat face in r²SCAN+rVV10 put 7 of 20 like pairs (35%) in the measured order, where the mark was 75% and chance gives 50%. So these energies alone don't tell which oxides an acid etches. No other acid was tested. Split afterwards, 4 of 6 pairs of one valence were right, but only 3 of the other 14. The likely reason is that these energies lack the entropy of the gas that is used up, and so favour a metal that takes more ligands. With two or more ligands on the atom, one search alone can miss a far lower form. "], "members": [{"member": "1", "note": "[surface] + CH₃COOH → [Cr with 1 CH₃COO, 1 H].", "r²SCAN+rVV10": -2.75, "HSE06-D3(BJ)": -2.64, "rev-vdW-DF2": -2.26, "RPBE": -1.27, "ωB97M-V": -2.86}, {"member": "2", "note": "[Cr with 1 CH₃COO, 1 H] + CH₃COOH → [Cr with 2 CH₃COO, 2 H]. With 2 CH₃COO, 1 of the surface's own O has changed site. That state's energy includes this, on which the methods can differ much. By a learned potential, the surface with 2 CH₃COO on its Cr atom and 2 H on its O atoms is metastable by about 0.7 eV.", "r²SCAN+rVV10": -2.25, "HSE06-D3(BJ)": -2.11, "rev-vdW-DF2": -1.87, "RPBE": -0.87, "ωB97M-V": -2.31}, {"member": "3", "note": "[Cr with 2 CH₃COO, 2 H] + CH₃COOH → [Cr with 3 CH₃COO, 3 H]. With 2 CH₃COO, 1 of the surface's own O has changed site. That state's energy includes this, on which the methods can differ much. With 3 CH₃COO, the Cr atom has moved 2.1 Å from its site, and is already partly removed. By a learned potential, the surface with 2 CH₃COO on its Cr atom and 2 H on its O atoms is metastable by about 0.7 eV. Its own record lists a doubt.", "r²SCAN+rVV10": -2.5, "HSE06-D3(BJ)": -2.4, "rev-vdW-DF2": -2.06, "RPBE": -1.26, "ωB97M-V": -2.63}], "agreement": {"margin": 0.03, "all methods but RPBE": {"on_each_member's_sign": {"agree": 3, "disagree": 0}, "on_each_pair's_order": {"agree": 3, "disagree": 0}}, "all methods": {"on_each_member's_sign": {"agree": 3, "disagree": 0}, "on_each_pair's_order": {"agree": 2, "disagree": 0, "too_close_to_tell": 1}}, "HSE06-D3(BJ) against r²SCAN+rVV10": {"on_each_member's_sign": {"agree": 3, "disagree": 0}, "on_each_pair's_order": {"agree": 3, "disagree": 0}, "mean_difference": 0.117, "mean_absolute_difference_as_percent_of_the_mean_size": 4.7, "mean_absolute_difference_in_changes_between_members_as_percent_of_their_mean_size": 8.0}, "rev-vdW-DF2 against r²SCAN+rVV10": {"on_each_member's_sign": {"agree": 3, "disagree": 0}, "on_each_pair's_order": {"agree": 3, "disagree": 0}, "mean_difference": 0.437, "mean_absolute_difference_as_percent_of_the_mean_size": 17.5, "mean_absolute_difference_in_changes_between_members_as_percent_of_their_mean_size": 22.0}, "ωB97M-V against r²SCAN+rVV10": {"on_each_member's_sign": {"agree": 3, "disagree": 0}, "on_each_pair's_order": {"agree": 3, "disagree": 0}, "mean_difference": -0.1, "mean_absolute_difference_as_percent_of_the_mean_size": 4.0, "mean_absolute_difference_in_changes_between_members_as_percent_of_their_mean_size": 14.0}, "RPBE against r²SCAN+rVV10": {"on_each_member's_sign": {"agree": 3, "disagree": 0}, "on_each_pair's_order": {"agree": 2, "disagree": 0, "too_close_to_tell": 1}, "mean_difference": 1.37, "mean_absolute_difference_as_percent_of_the_mean_size": 54.7, "mean_absolute_difference_in_changes_between_members_as_percent_of_their_mean_size": 48.0}}}]}